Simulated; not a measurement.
{"formula": "ScRu2Ga", "space_group": "P4/mmm", "property": "Bader charges", "method": {"name": "r²SCAN, with Bader's analysis of the density", "program": "our DFT code", "known_error": "In our tests on over 100 crystals, our DFT code's and VASP's mean charges of an element differed by 0.01 e in the median, and by about 0.3 e at most, in perchlorates, where our DFT code's match a calculation with all the electrons."}, "notes": ["A Bader charge is not an oxidation state: in a salt it's usually smaller, and in an alloy it also counts how the atoms share the space.", "Our own script averages the atoms' charges, and gives any maximum of the density on a bond between two like atoms of a non-metal or metalloid to those atoms.", "Electrons between the atoms, as in an electride, count as an atom's unless the density has a maximum there."], "structure": {"cell": {"a": 3.15, "c": 6.033}, "sites": [["Sc", "1a", 0, 0, 0], ["Ru", "2h", 0.5, 0.5, 0.2712], ["Ga", "1b", 0, 0, 0.5]], "relaxed_in": "r²SCAN", "starting_structure": "a calculated one from the Open Quantum Materials Database"}, "values": {"mean_charges_e": {"Sc": 1.51, "Ru": -0.94, "Ga": 0.37}, "mean_basin_volumes_Å3": {"Sc": 9.7, "Ru": 19.1, "Ga": 11.9}}, "ground_state": {"method": "r²SCAN", "program": "our DFT code", "energy_above_hull_meV_per_atom": 50, "magnetic_order": "none"}, "notes_on_the_results": {"notes": ["The remaining notes are on the crystal's structure and ground state.", "The crystal lies 50 meV per atom above another structure of this formula, one from OQMD in space group P4/mmm too but with its atoms arranged differently."]}, "run_times": {"this_property": ["Our DFT code, r²SCAN single point with Bader charges (4 atoms, 3,584 k-points): 31 s on 4 vCPUs (Intel Xeon)."]}}